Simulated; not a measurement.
{"formula": "Ni6CuAl", "space_group": "P4/mmm", "property": "plasma frequency and Fermi velocity", "method": {"name": "r²SCAN", "program": "The DFT code and BoltzTraP2 26.3.1", "known_error": "In our tests on 28 metals, its plasma frequencies missed the measured ones by 13% in the median and were mostly too high, most of all in the magnets Fe and FeSn, at 1.7 and 2.6 times the measured."}, "notes": ["BoltzTraP2 interpolated the bands from 1372 irreducible k-points. The sums over the Fermi surface are at 300 K, without spin–orbit coupling. The plasma frequency is Drude's, unscreened. All electrons are taken to have one mean free path λ, which isn't calculated. Correlations that make electrons heavier are left out.", "These are the figures of the magnetic order that is given, and can change much with that order.", "The remaining notes are on the crystal's structure and ground state.", "r²SCAN can give a metal moments that are too large, or that the real one lacks, and can choose the wrong order."], "structure": {"cell": {"a": 3.51, "c": 7.044}, "sites": [["Ni", "1a", 0, 0, 0], ["Ni", "1b", 0, 0, 0.5], ["Ni", "4i", 0, 0.5, 0.2484], ["Cu", "1c", 0.5, 0.5, 0], ["Al", "1d", 0.5, 0.5, 0.5]], "relaxed_in": "r²SCAN", "starting_structure": "a calculated one from the Materials Project"}, "values": {"plasma_frequency_eV": 4.95, "rms_fermi_velocity_1e5_m_per_s": 3.86, "resistivity_times_mean_free_path_1e-16_ohm_m2": 9.21, "lowest_plasma_frequency_eV": 4.74, "highest_plasma_frequency_eV": 5.05, "resistivity_times_mean_free_path_along_best_axis_1e-16_ohm_m2": 9.14, "resistivity_times_mean_free_path_along_worst_axis_1e-16_ohm_m2": 9.35, "spin_polarisation_of_current_percent": 31}, "ground_state": {"method": "r²SCAN", "program": "dft", "energy_above_hull_meV_per_atom": 38, "magnetic_order": "ferromagnetic"}, "notes_on_the_results": {"notes": ["The plasma frequency is 5.05 eV in the ab plane and 4.74 along c, with a root mean square of 4.95.", "The resistivity times λ is 9.14 × 10⁻¹⁶ Ω m² in the ab plane and 9.35 along c, with a harmonic mean of 9.21.", "The mean plasma frequency is 4.01 eV for the majority spin and 2.90 eV for the minority spin, which add in squares. In these sums the two spins have 0.17 and 0.51 states per eV and atom, with root-mean-square velocities of 6.31 and 2.61 × 10⁵ m/s. With one relaxation time, the current's spin polarisation is 31%, in favour of the majority spin."]}, "run_times": {"this_property": ["r²SCAN single point with band energies, 9 runs (8 atoms, 980 k-points, spin-polarised): from 16 s (bands at 457 k-points) to 39 s (bands at 320 k-points) on 16 vCPUs (Intel Xeon), summing to 3.8 min.", "BoltzTraP2, band interpolation and Boltzmann transport, 4 runs (8 atoms, 17 bands): from 21 s (525 irreducible k-points) to 35 s (1,372 irreducible k-points) on 4 vCPUs (AMD EPYC), summing to 1.8 min.", "Together these used 68 vCPU-minutes."]}}